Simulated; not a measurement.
{"material": "HfO2 with Zr on 50% of the cation sites, with the dopants filling adjacent cation planes in turn, normal to the polar phase's a axis, stress-free", "series": ["HfO2 with n Zr on cation sites, in a cell of 32 formula units, with the dopants filling adjacent cation planes in turn, normal to the polar phase's a axis, stress-free: the number n changes", "HfO2 with 16 Zr on cation sites, in a cell of 32 formula units, stress-free: the dopants' arrangement changes"], "method": "Plane-wave PAW DFT in our DFT code, with static nuclei, in a neutral periodic cell of 32 formula units, Hf16Zr16O64. Structures were searched with the learned potential PET-MAD, which also proposed the steps, and relaxed on r²SCAN+rVV10's forces at the k-point (¼, ¼, ¼). Values in r²SCAN, PBEsol and LDA are each relaxed again in that functional, on its own lattice, and HSE06's are single points on the r²SCAN+rVV10 structures. Energies, gaps and charges are taken on four k-points that include Γ, after a search for lower electronic states, which also tries spin in the main method, and in the others if the gap is narrow. A gap is between the last filled and the first empty level there, a defect's included. The smooth cutoff is centred at 570 eV, or 510 eV in HSE06. The cell's edges are free and its angles held, but for the monoclinic phase's own. The polar phase's long axis is a, its polar and spacer layers alternate along b, and its polar axis is c. Space groups are those of the pure oxides. Each phase was tested for a plateau by relaxing its atoms further, towards 0.001 eV/Å, and then its cell if they moved, and any fall of over 0.5 meV per formula unit was kept. Coordinations are Hoppe's effective ones, with their weighted bond lengths. The search for the tetragonal phase leans against forms in which Hf and Zr lose their eighth bond, and of two searches for a sevenfold phase, one that keeps it whole is preferred to one that half collapses. Two cells' levels are lined up by the mean electrostatic potential at their O atoms. There is no vibrational, surface or interface energy.", "known_errors": ["The checks against measurements give mean differences, for r²SCAN+rVV10 unless another method is named. Our marks were set beforehand. A value's is in brackets, and changes between compositions or stresses have to be within 50% of their size, with 80% going the right way.", "The polar phase's lattice constants, against measured ones of HfO2 with Ce, Y or Zr and of ZrO2: 0.6% off on 16 values (mark 1%). This met our marks.", "The HSE06 gap, against a film of Hf0.5Zr0.5O2: 6% too high on 1 value (mark 10%). This met our marks.", "The tetragonal phase's energy over the monoclinic's at 0 K, against the heats of that change in hot HfO2 and ZrO2: 28% too high on 2 values (mark 30%); the change is 98% off. This missed our marks.", "Whether the dopants with which one lab found a high remanent polarisation (Y, La, Sr, Ba, Nd, Sm and Er) favour polar over monoclinic HfO2, at 6.25%, more than those with a low one (Al, Ga, In, Mg, Co and Ni): 42 of 42 pairs go the right way. This met our marks. The order within either group wasn't tested.", "Which way HfO2's phases move with more Y, Sr, Ba, Mg or Ce, against experiment: 5 of 6 go the right way. This met our marks. The wrong one is Mg's.", "Other dopants weren't checked, nor the effects of vacancies or strain.", "VASP's r²SCAN+rVV10 differs by 6% on 23 energies (of 36 meV per formula unit on average).", "In undoped crystals, on 33 energies (of 47 meV per formula unit on average), the differences from the RPA are 6% for r²SCAN+rVV10, 33% for r²SCAN, 13% for PBEsol, 35% for LDA and 50% for HSE06.", "A doped cell's stress-free phases are searched twice, the second time harder. So a lower form may remain.", "Another quasi-random arrangement of the dopants changed 84 energies between phases by 24% on average, and 28 meV per formula unit at most."], "energy_over_the_polar_phase_meV_per_formula_unit": {"monoclinic (P2₁/c)": {"r²SCAN+rVV10": -39.0, "r²SCAN": -55.8, "PBEsol": -56.6, "LDA": -44.3, "HSE06": -65.7, "methods_agree_on_the_sign": "yes"}, "antipolar orthorhombic (Pbca)": {"r²SCAN+rVV10": -17.1, "r²SCAN": -13.3, "PBEsol": -14.1, "LDA": -16.1, "HSE06": -10.6, "methods_agree_on_the_sign": "yes"}, "tetragonal (P4₂/nmc)": {"r²SCAN+rVV10": 54.2, "r²SCAN": 56.7, "PBEsol": 50.6, "LDA": 39.4, "HSE06": 54.0, "methods_agree_on_the_sign": "yes"}, "non-polar orthorhombic (Pbcn)": {"r²SCAN+rVV10": 89.2, "r²SCAN": 47.2, "PBEsol": 85.9, "LDA": 144.5, "HSE06": 19.2, "methods_agree_on_the_sign": "yes"}}, "lowest_of_these": {"r²SCAN+rVV10": "monoclinic", "r²SCAN": "monoclinic", "PBEsol": "monoclinic", "LDA": "monoclinic", "HSE06": "monoclinic"}, "changes": {"from": "HfO2 with Zr on 50% of the cation sites, stress-free", "the polar phase's own energy, in meV per formula unit": {"r²SCAN+rVV10": 0.1, "r²SCAN": 0.1, "PBEsol": 0.1, "LDA": 0.1, "HSE06": 0.1, "methods_agree_on_the_sign": "too close to tell"}, "the monoclinic (P2₁/c) phase's energy over the polar phase's, in meV per formula unit": {"r²SCAN+rVV10": -0.1, "r²SCAN": 0.0, "PBEsol": -0.1, "LDA": -0.1, "HSE06": -0.1, "methods_agree_on_the_sign": "too close to tell"}, "the antipolar orthorhombic (Pbca) phase's energy over the polar phase's, in meV per formula unit": {"r²SCAN+rVV10": -0.3, "r²SCAN": -0.3, "PBEsol": -0.2, "LDA": -0.2, "HSE06": -0.1, "methods_agree_on_the_sign": "too close to tell"}, "the tetragonal (P4₂/nmc) phase's energy over the polar phase's, in meV per formula unit": {"r²SCAN+rVV10": 0.4, "r²SCAN": 0.4, "PBEsol": 0.2, "LDA": 0.3, "HSE06": -0.1, "methods_agree_on_the_sign": "too close to tell"}, "the non-polar orthorhombic (Pbcn) phase's energy over the polar phase's, in meV per formula unit": {"r²SCAN+rVV10": 0.2, "r²SCAN": 0.2, "PBEsol": 0.0, "LDA": 0.2, "HSE06": -0.3, "methods_agree_on_the_sign": "too close to tell"}, "the polar phase's gap, in eV": {"r²SCAN+rVV10": -0.02, "r²SCAN": -0.02, "PBEsol": -0.01, "LDA": -0.01, "HSE06": -0.02, "methods_agree_on_the_sign": "too close to tell"}, "the polar phase's last filled and first empty levels, in eV": {"HSE06": [0.0, -0.03]}}, "phases": {"polar orthorhombic (Pca2₁)": {"search": "PET-MAD relaxed 3 starts, of which 3 kept this phase, and r²SCAN+rVV10 refined 2.", "r²SCAN+rVV10": {"a_b_c_A": [5.251, 5.039, 5.062], "volume_per_cation_site_A3": 33.49, "by_element": {"Zr": {"coordination": 6.8, "bond_A": 2.145, "bader_charge_e": 2.69}, "Hf": {"coordination": 6.8, "bond_A": 2.134, "bader_charge_e": 2.73}, "O": {"coordination": 3.4, "bond_A": 2.138, "bader_charge_e": -1.36}}, "mean_anion_shifts_from_fluorite_A": {"tetragonal_along_a": 0.354, "polar_along_c": 0.288, "antipolar_along_c": 0.284}, "rms_shift_from_the_pure_phase_A": 0.03}, "r²SCAN": {"a_b_c_A": [5.267, 5.05, 5.078]}, "PBEsol": {"a_b_c_A": [5.243, 5.034, 5.056]}, "LDA": {"a_b_c_A": [5.198, 4.996, 5.013]}, "gap_eV": {"r²SCAN+rVV10": 4.56, "r²SCAN": 4.55, "PBEsol": 4.02, "LDA": 4.05, "HSE06": 5.7}}, "monoclinic (P2₁/c)": {"search": "PET-MAD relaxed 3 starts, of which 3 kept this phase, and r²SCAN+rVV10 refined 2.", "r²SCAN+rVV10": {"a_b_c_A": [5.274, 5.108, 5.208], "angles_deg": [90.0, 90.0, 99.2], "volume_per_cation_site_A3": 34.63, "by_element": {"Zr": {"coordination": 6.7, "bond_A": 2.14, "bader_charge_e": 2.68}, "Hf": {"coordination": 6.7, "bond_A": 2.129, "bader_charge_e": 2.72}, "O": {"coordination": 3.4, "bond_A": 2.135, "bader_charge_e": -1.35}}}, "r²SCAN": {"a_b_c_A": [5.312, 5.133, 5.204], "angles_deg": [90.0, 90.0, 99.4]}, "PBEsol": {"a_b_c_A": [5.283, 5.112, 5.194], "angles_deg": [90.0, 90.0, 99.6]}, "LDA": {"a_b_c_A": [5.227, 5.066, 5.162], "angles_deg": [90.0, 90.0, 99.5]}, "gap_eV": {"r²SCAN+rVV10": 4.2, "r²SCAN": 4.18, "PBEsol": 3.63, "LDA": 3.65, "HSE06": 5.3}, "last_filled_and_first_empty_levels'_shifts_from_the_polar_phase_eV": {"HSE06": [0.02, -0.38]}}, "antipolar orthorhombic (Pbca)": {"search": "PET-MAD relaxed 3 starts, of which 3 kept this phase, and r²SCAN+rVV10 refined 2.", "r²SCAN+rVV10": {"a_b_c_A": [5.24, 5.011, 5.065], "volume_per_cation_site_A3": 33.25, "by_element": {"Zr": {"coordination": 6.8, "bond_A": 2.148, "bader_charge_e": 2.69}, "Hf": {"coordination": 6.9, "bond_A": 2.136, "bader_charge_e": 2.73}, "O": {"coordination": 3.5, "bond_A": 2.14, "bader_charge_e": -1.36}}}, "r²SCAN": {"a_b_c_A": [5.25, 5.025, 5.08]}, "PBEsol": {"a_b_c_A": [5.234, 5.006, 5.058]}, "LDA": {"a_b_c_A": [5.195, 4.967, 5.016]}, "gap_eV": {"r²SCAN+rVV10": 4.5, "r²SCAN": 4.48, "PBEsol": 3.94, "LDA": 3.97, "HSE06": 5.63}, "last_filled_and_first_empty_levels'_shifts_from_the_polar_phase_eV": {"HSE06": [-0.12, -0.19]}}, "tetragonal (P4₂/nmc)": {"search": "PET-MAD relaxed 3 starts, of which 3 kept this phase, and r²SCAN+rVV10 refined 2.", "r²SCAN+rVV10": {"a_b_c_A": [5.188, 5.064, 5.064], "volume_per_cation_site_A3": 33.26, "by_element": {"Zr": {"coordination": 6.7, "bond_A": 2.152, "bader_charge_e": 2.7}, "Hf": {"coordination": 6.7, "bond_A": 2.144, "bader_charge_e": 2.74}, "O": {"coordination": 3.3, "bond_A": 2.148, "bader_charge_e": -1.36}}, "rms_shift_from_the_pure_phase_A": 0.01, "share_of_Hf_and_Zr_with_eight_bonds_of_those_that_vacancies_allow": 1}, "r²SCAN": {"a_b_c_A": [5.213, 5.075, 5.075]}, "PBEsol": {"a_b_c_A": [5.173, 5.057, 5.057]}, "LDA": {"a_b_c_A": [5.107, 5.017, 5.017]}, "gap_eV": {"r²SCAN+rVV10": 4.77, "r²SCAN": 4.77, "PBEsol": 4.17, "LDA": 4.13, "HSE06": 5.89}, "last_filled_and_first_empty_levels'_shifts_from_the_polar_phase_eV": {"HSE06": [-0.19, 0.0]}}, "non-polar orthorhombic (Pbcn)": {"search": "PET-MAD relaxed 3 starts, of which 3 kept this phase, and r²SCAN+rVV10 refined 2.", "r²SCAN+rVV10": {"a_b_c_A": [5.696, 4.95, 5.205], "volume_per_cation_site_A3": 36.69, "by_element": {"Zr": {"coordination": 5.8, "bond_A": 2.093, "bader_charge_e": 2.7}, "Hf": {"coordination": 5.8, "bond_A": 2.084, "bader_charge_e": 2.74}, "O": {"coordination": 2.9, "bond_A": 2.088, "bader_charge_e": -1.36}}}, "r²SCAN": {"a_b_c_A": [5.735, 4.945, 5.228]}, "PBEsol": {"a_b_c_A": [5.699, 4.944, 5.199]}, "LDA": {"a_b_c_A": [5.594, 4.941, 5.136]}, "gap_eV": {"r²SCAN+rVV10": 5.11, "r²SCAN": 5.05, "PBEsol": 4.53, "LDA": 4.66, "HSE06": 6.25}, "last_filled_and_first_empty_levels'_shifts_from_the_polar_phase_eV": {"HSE06": [-0.43, 0.12]}}}, "r²SCAN+rVV10_structure_of_the_polar_phase": {"cell_A": [[10.502, 0.0, 0.0], [0.0, 10.079, 0.0], [0.0, 0.0, 10.125]], "fractional_positions": {"Zr": "0.0148 0.0086 0.9999; 0.0148 0.0086 0.4999; 0.9836 0.2413 0.2497; 0.9836 0.2413 0.7497; 0.0148 0.5086 0.9999; 0.0148 0.5086 0.4999; 0.9836 0.7413 0.2497; 0.9836 0.7413 0.7497; 0.2352 0.0085 0.2499; 0.2352 0.0085 0.7499; 0.2665 0.2413 0.9997; 0.2665 0.2413 0.4997; 0.2352 0.5085 0.2499; 0.2352 0.5085 0.7499; 0.2665 0.7413 0.9997; 0.2665 0.7413 0.4997", "Hf": "0.5169 0.0088 0.0001; 0.5169 0.0088 0.5001; 0.4847 0.2414 0.2503; 0.4847 0.2414 0.7503; 0.5169 0.5088 0.0001; 0.5169 0.5088 0.5001; 0.4847 0.7414 0.2503; 0.4847 0.7414 0.7503; 0.7331 0.0088 0.2501; 0.7331 0.0088 0.7501; 0.7653 0.2414 0.0004; 0.7653 0.2414 0.5004; 0.7331 0.5088 0.2501; 0.7331 0.5088 0.7501; 0.7653 0.7414 0.0004; 0.7653 0.7414 0.5004", "O": "0.1334 0.1444 0.1252; 0.1166 0.1444 0.3753; 0.1334 0.1444 0.6252; 0.1166 0.1444 0.8753; 0.0656 0.4110 0.1824; 0.1843 0.4109 0.4325; 0.0656 0.4110 0.6824; 0.1843 0.4110 0.9325; 0.1334 0.6444 0.1252; 0.1166 0.6444 0.3752; 0.1334 0.6444 0.6252; 0.1166 0.6444 0.8753; 0.0656 0.9110 0.1824; 0.1843 0.9109 0.4325; 0.0656 0.9110 0.6824; 0.1843 0.9109 0.9325; 0.3852 0.1052 0.1253; 0.3685 0.1055 0.3754; 0.3852 0.1052 0.6253; 0.3685 0.1055 0.8754; 0.3167 0.3380 0.1827; 0.4349 0.3406 0.4303; 0.3167 0.3380 0.6827; 0.4349 0.3406 0.9303; 0.3852 0.6052 0.1253; 0.3685 0.6055 0.3754; 0.3852 0.6052 0.6253; 0.3685 0.6055 0.8754; 0.3167 0.8380 0.1827; 0.4349 0.8406 0.4303; 0.3167 0.8380 0.6827; 0.4349 0.8406 0.9303; 0.6334 0.1449 0.1255; 0.6166 0.1449 0.3755; 0.6334 0.1449 0.6255; 0.6166 0.1449 0.8755; 0.5661 0.4104 0.1805; 0.6838 0.4104 0.4306; 0.5661 0.4104 0.6805; 0.6838 0.4104 0.9306; 0.6334 0.6449 0.1255; 0.6166 0.6449 0.3755; 0.6334 0.6449 0.6255; 0.6166 0.6449 0.8755; 0.5661 0.9104 0.1805; 0.6838 0.9104 0.4306; 0.5661 0.9104 0.6805; 0.6838 0.9104 0.9306; 0.8815 0.1055 0.1254; 0.8648 0.1052 0.3753; 0.8815 0.1055 0.6254; 0.8648 0.1052 0.8753; 0.8152 0.3406 0.1804; 0.9334 0.3380 0.4326; 0.8152 0.3406 0.6804; 0.9334 0.3380 0.9326; 0.8815 0.6055 0.1254; 0.8648 0.6052 0.3753; 0.8815 0.6055 0.6254; 0.8648 0.6052 0.8753; 0.8152 0.8406 0.1804; 0.9334 0.8380 0.4326; 0.8152 0.8406 0.6804; 0.9334 0.8380 0.9326"}}, "run_times": ["one phase's search with PET-MAD, and its r²SCAN+rVV10 relaxations in our DFT code, 10 runs (96 atoms): 43 to 394 s each on 8 vCPUs (AMD EPYC, Intel Xeon).", "tighter r²SCAN+rVV10 relaxations of the phases in our DFT code, 5 runs (96 atoms): 54 to 256 s each on 8 vCPUs (AMD EPYC, Intel Xeon).", "r²SCAN+rVV10 single points in our DFT code, with a search for lower electronic states and Bader charges (96 atoms): 2,706 s on 8 vCPUs (Intel Xeon).", "the phases, bands and saddle relaxed again in r²SCAN, in our DFT code, with steps from PET-MAD (96 atoms): 4,197 s on 8 vCPUs (Intel Xeon).", "tighter r²SCAN relaxations of the phases in our DFT code (96 atoms): 341 s on 8 vCPUs (Intel Xeon).", "r²SCAN single points in our DFT code, with a search for lower electronic states (96 atoms): 611 s on 8 vCPUs (AMD EPYC).", "the phases, bands and saddle relaxed again in PBEsol, in our DFT code, with steps from PET-MAD (96 atoms): 975 s on 8 vCPUs (AMD EPYC).", "tighter PBEsol relaxations of the phases in our DFT code (96 atoms): 523 s on 8 vCPUs (Intel Xeon).", "PBEsol single points in our DFT code, with a search for lower electronic states (96 atoms): 220 s on 8 vCPUs (Intel Xeon).", "the phases, bands and saddle relaxed again in LDA, in our DFT code, with steps from PET-MAD (96 atoms): 1,940 s on 8 vCPUs (Intel Xeon).", "tighter LDA relaxations of the phases in our DFT code (96 atoms): 236 s on 8 vCPUs (Intel Xeon).", "LDA single points in our DFT code, with a search for lower electronic states (96 atoms): 271 s on 8 vCPUs (Intel Xeon).", "HSE06 single points in our DFT code, with a search for lower electronic states (96 atoms): 2,706 s on 16 vCPUs (Intel Xeon).", "r²SCAN+rVV10 single points in our DFT code, with a search for lower electronic states (96 atoms): 207 s on 8 vCPUs (Intel Xeon).", "HSE06 single points in our DFT code, with a search for lower electronic states (96 atoms): 78 s on one H100."]}